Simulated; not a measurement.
{"material": "amorphous SiO₂/largely crystalline HfO₂ with an oxide layer of 75% Ti and 25% Pm", "family": "dipole layers between amorphous silica and largely crystalline hafnia", "design": {"dopant": "Ti", "codopant": "Pm", "share": 25}, "added_cations_1e14_per_cm2": {"Pm": 1.81, "Ti": 5.44}, "method": "Learned potentials made this structure. NEP89 quenched the two films, and PET-MAD relaxed them, and then, with every mass set to 25 u, melted the middle of the stack at 5000 K, held it at 3200 K for 4.5 ps, cooled it to 1400 K in 9 ps and then to 100 K, and relaxed it. r²SCAN in our DFT code at 500 eV (PAW, Γ point, dipole correction) then relaxed it for up to 12 steps, towards 0.12 eV/Å. Atoms tagged 0 stayed where the potentials put them, and those tagged 2 moved as one body. The undoped stacks' and crystalline oxides' values were calculated beforehand in our DFT code, with the same PAW files. A threshold shift is the vacuum step of a blank, which is the same stack with a layer of HfO₂, less this stack's. The learned potential is poor for open 4f shells, so it melted La in place of Pm, and only the DFT relaxation tells the two apart. There Pm is trivalent, with its 4f electrons held in the core, so their levels are left out of the gap.", "check_against_measurements": "This method missed its check: for six elements, differences between mean shifts were 0.32 V off, where 0.25 was allowed and predicting no change gives 0.44. That supports a large change's direction, and not its size. The other quantities are unchecked. No measured shift was compared for Pm. Measured with Ti alone, in other stacks: about +0.25 V for 1 nm of its oxide (Maeng et al., Applied Physics Letters 96, 082905, 2010).", "limits": "There is no silicon channel, gate metal or fixed charge, and the layer was put at the interface by hand. The potentials have no explicit long-range electrostatics. PET-MAD's energies favour large dipoles more than r²SCAN's do, so it probably exaggerates differences between layers. The slab's free faces can set its gap. The melt's height is fixed by an assumed volume for each oxide, which the added thickness mostly repeats.", "note": "This is one small glass. Its step scatters from glass to glass by 0.6 to 1.2 V, depending on the layer, so only the mean of many is a prediction. A state's shares are as our DFT code divides it among the atoms, and another division would give other shares.", "caution": "Some of these results are doubtful; see the notes after them.", "zero_of_the_shifts": "The blank only adds HfO₂ to HfO₂, which should shift nothing, yet its vacuum step lies 0.26 ± 0.05 V from that of the stack with no layer, for an unknown cause. So the zero of these shifts is unsure by about that much, and those from the blank were mostly more negative than the measured ones. This layer's mean shift is negative from the blank and positive from the stack with no layer, so the calculation doesn't show which way it moves a threshold.", "threshold_shift_of_all_cells_V": {"mean": -0.133, "standard_error": 0.073, "cells": 127, "mean_from_the_stack_with_no_layer": 0.135}, "r2SCAN": {"vacuum_step_hafnia_less_silica_eV": -1.456, "slab_gap_eV": 3.481, "highest_filled_state_shares": {"O": 0.94, "Si": 0.02, "Hf": 0.03, "Ti": 0.01, "Pm": 0.01}, "lowest_empty_state_shares": {"O": 0.2, "Si": 0.0, "Hf": 0.05, "Ti": 0.75, "Pm": 0.01}, "threshold_shift_V": -0.152, "largest_force_left_eV_per_angstrom": 0.052, "dopants": {"Pm": {"effective_coordination_number": 4.74, "oxygen_bond_angstrom": 2.361, "share_of_its_oxygens_on_Si": 0.12, "share_of_its_oxygens_on_Hf": 0.75}, "Ti": {"effective_coordination_number": 4.57, "oxygen_bond_angstrom": 1.872, "share_of_its_oxygens_on_Si": 0.08, "share_of_its_oxygens_on_Hf": 0.85}}, "Si_O_Si_bridges": 46, "oxygens_on_one_Si": 4, "O_O_bonds": 0}, "structure_from_the_learned_potentials": {"cell_angstrom": [10.5, 10.5, 29.0], "elements": "O O O Si O Si O Si O O O Si Si O Si O Si O O Si O O O Si Si O O O Si Si O Si O Si O Si O Si O Si O O Si O Si O O O O Si O O O O O O O O O O Si O Si O Si O O O O O Si O Hf Hf O Hf O O O O O O Hf O Hf Hf O Hf O Hf O O O O O Hf Hf Hf O O Hf O Hf O O O O Hf Hf O O O Hf O O O Hf O O Hf O O O Hf O O O O O O Hf O Hf O O O Hf O O Hf O O Hf O O O Ti Pm O O Ti O O O O O Ti O Ti Pm O O Ti Ti O O O", "tags": "11101001101000111110100100000011100101010110010010110101001111001000111022211212212212111122111211121212112121212212112221222121211121221212122111111111111111111111111", "positions_angstrom": [[2.631, 5.848, 10.04], [4.115, 1.616, 11.772], [4.526, 0.131, 9.753], [3.048, 6.274, 8.489], [5.739, 5.949, 9.894], [3.704, 4.766, 6.023], [3.866, 1.414, 7.534], [4.574, 0.115, 11.356], [0.587, 8.935, 11.965], [5.513, 8.206, 5.409], [6.389, 5.049, 12.182], [8.765, 9.824, 6.341], [5.03, 0.634, 8.35], [2.208, 0.648, 5.585], [1.91, 9.906, 11.753], [6.076, 10.167, 11.803], [5.653, 7.292, 9.016], [8.399, 8.64, 11.579], [8.47, 1.671, 9.887], [8.962, 6.721, 6.532], [3.977, 6.458, 12.314], [8.94, 5.704, 7.812], [10.147, 10.12, 5.497], [2.672, 5.646, 11.701], [7.987, 1.631, 8.328], [7.657, 6.452, 5.562], [0.04, 3.918, 8.969], [5.44, 9.821, 7.459], [5.764, 9.775, 5.852], [8.961, 4.293, 8.609], [3.492, 9.514, 11.92], [6.788, 8.74, 11.425], [0.607, 1.507, 8.704], [3.611, 1.467, 5.933], [2.461, 5.691, 5.42], [5.484, 6.312, 12.871], [8.666, 0.412, 7.531], [9.181, 1.937, 11.328], [1.766, 6.825, 7.667], [0.739, 10.438, 9.025], [6.324, 6.992, 7.606], [7.854, 4.421, 9.865], [3.764, 3.007, 10.981], [6.371, 1.542, 8.401], [6.106, 6.777, 6.0], [9.346, 0.476, 12.023], [8.414, 3.063, 7.679], [5.112, 5.533, 5.597], [1.862, 10.342, 10.19], [1.471, 6.856, 6.058], [6.382, 8.44, 9.88], [9.95, 9.719, 9.723], [4.819, 0.511, 5.257], [3.171, 4.096, 12.002], [8.879, 8.308, 6.937], [5.234, 3.474, 10.372], [3.632, 4.993, 7.644], [3.628, 3.132, 5.611], [1.337, 5.986, 12.504], [0.194, 2.511, 11.116], [9.695, 9.551, 11.324], [6.257, 7.658, 12.46], [1.202, 9.896, 6.003], [1.726, 8.403, 5.524], [6.373, 4.637, 10.551], [1.096, 9.805, 7.608], [4.09, 7.516, 8.687], [7.354, 10.024, 5.524], [8.36, 2.971, 12.238], [2.544, 2.859, 9.875], [0.923, 2.754, 9.688], [10.402, 6.494, 5.791], [4.166, 9.336, 23.309], [9.423, 9.331, 23.321], [5.312, 0.583, 23.743], [3.017, 9.232, 19.529], [9.575, 4.099, 19.833], [0.386, 2.331, 21.925], [1.878, 5.793, 18.029], [5.638, 5.835, 21.924], [5.309, 4.085, 23.738], [4.872, 1.941, 18.767], [4.162, 5.832, 23.309], [8.168, 2.331, 21.738], [6.335, 0.57, 18.025], [1.504, 0.583, 22.207], [6.992, 4.146, 20.085], [0.52, 7.448, 18.225], [1.665, 0.585, 12.826], [8.355, 5.79, 19.562], [0.389, 9.332, 21.926], [8.164, 5.834, 21.738], [10.058, 2.433, 18.082], [5.939, 2.977, 13.952], [1.722, 4.084, 20.067], [1.498, 7.581, 22.203], [5.91, 3.804, 18.353], [3.077, 2.448, 19.524], [4.28, 4.338, 19.428], [2.872, 0.587, 23.682], [9.8, 1.939, 16.124], [0.066, 7.577, 23.736], [2.996, 5.827, 19.669], [5.308, 7.583, 23.74], [4.829, 9.721, 18.724], [7.159, 0.596, 20.033], [8.127, 0.583, 23.7], [2.247, 3.615, 15.916], [4.163, 2.332, 23.311], [2.293, 0.607, 19.889], [2.911, 5.829, 21.72], [7.245, 9.205, 18.219], [1.5, 4.081, 22.204], [2.917, 9.344, 21.721], [2.163, 2.992, 17.823], [5.644, 9.336, 21.93], [8.69, 2.212, 19.685], [5.418, 7.421, 16.982], [2.869, 4.084, 23.677], [9.42, 2.328, 23.321], [0.384, 5.83, 21.921], [9.508, 7.538, 19.8], [8.123, 7.583, 23.695], [6.754, 4.083, 22.22], [0.065, 4.08, 23.739], [7.36, 2.388, 18.079], [2.916, 2.33, 21.72], [4.827, 3.71, 16.536], [2.869, 7.585, 23.672], [9.727, 0.555, 19.997], [8.682, 9.422, 19.699], [6.91, 7.388, 20.026], [9.418, 5.829, 23.32], [2.805, 9.651, 14.983], [8.122, 4.082, 23.694], [8.172, 9.34, 21.739], [6.995, 6.47, 15.892], [0.07, 0.58, 23.741], [2.268, 8.626, 17.823], [6.758, 0.584, 22.224], [2.353, 5.428, 15.152], [5.643, 2.333, 21.931], [6.753, 7.584, 22.221], [1.695, 7.591, 20.082], [4.246, 7.424, 19.601], [0.158, 0.04, 15.445], [9.412, 9.359, 16.265], [0.122, 5.964, 14.528], [8.254, 7.963, 15.704], [0.492, 7.6, 16.087], [1.87, 0.596, 14.608], [7.098, 5.48, 17.755], [0.952, 2.324, 14.983], [5.499, 6.301, 14.492], [8.428, 2.697, 14.991], [0.272, 4.148, 16.385], [0.38, 4.172, 18.342], [3.305, 1.984, 15.016], [7.59, 3.658, 13.756], [3.15, 7.604, 15.852], [9.814, 5.769, 18.077], [8.085, 5.3, 14.591], [5.77, 8.056, 18.659], [5.059, 2.301, 15.377], [5.692, 0.845, 16.166], [8.455, 0.368, 16.619], [9.964, 9.206, 17.988]]}, "structure_after_r2SCAN": {"cell_angstrom": [10.5, 10.5, 29.0], "elements": "O O O Si O Si O Si O O O Si Si O Si O Si O O Si O O O Si Si O O O Si Si O Si O Si O Si O Si O Si O O Si O Si O O O O Si O O O O O O O O O O Si O Si O Si O O O O O Si O Hf Hf O Hf O O O O O O Hf O Hf Hf O Hf O Hf O O O O O Hf Hf Hf O O Hf O Hf O O O O Hf Hf O O O Hf O O O Hf O O Hf O O O Hf O O O O O O Hf O Hf O O O Hf O O Hf O O Hf O O O Ti Pm O O Ti O O O O O Ti O Ti Pm O O Ti Ti O O O", "tags": "11101001101000111110100100000011100101010110010010110101001111001000111022211212212212111122111211121212112121212212112221222121211121221212122111111111111111111111111", "positions_angstrom": [[2.637, 5.832, 10.032], [4.132, 1.58, 11.745], [4.553, 0.107, 9.742], [3.048, 6.274, 8.489], [5.719, 5.922, 9.871], [3.704, 4.766, 6.023], [3.866, 1.414, 7.534], [4.602, 0.081, 11.338], [0.623, 8.877, 11.858], [5.513, 8.206, 5.409], [6.408, 4.998, 12.134], [8.765, 9.824, 6.341], [5.03, 0.634, 8.35], [2.208, 0.648, 5.585], [1.956, 9.831, 11.666], [6.1, 10.141, 11.808], [5.648, 7.276, 9.014], [8.42, 8.639, 11.525], [8.5, 1.652, 9.875], [8.962, 6.721, 6.532], [4.004, 6.429, 12.286], [8.94, 5.704, 7.812], [10.147, 10.12, 5.497], [2.698, 5.606, 11.687], [7.987, 1.631, 8.328], [7.657, 6.452, 5.562], [0.04, 3.918, 8.969], [5.44, 9.821, 7.459], [5.764, 9.775, 5.852], [8.961, 4.293, 8.609], [3.535, 9.435, 11.828], [6.809, 8.718, 11.408], [0.651, 1.528, 8.645], [3.611, 1.467, 5.933], [2.461, 5.691, 5.42], [5.522, 6.257, 12.808], [8.666, 0.412, 7.531], [9.263, 1.897, 11.285], [1.766, 6.825, 7.667], [0.758, 10.465, 9.002], [6.324, 6.992, 7.606], [7.855, 4.412, 9.849], [3.792, 2.973, 10.952], [6.371, 1.542, 8.401], [6.106, 6.777, 6.0], [9.4, 0.451, 12.009], [8.414, 3.063, 7.679], [5.112, 5.533, 5.597], [1.905, 10.333, 10.129], [1.471, 6.856, 6.058], [6.386, 8.42, 9.871], [9.962, 9.764, 9.688], [4.819, 0.511, 5.257], [3.212, 4.061, 11.979], [8.879, 8.308, 6.937], [5.252, 3.434, 10.33], [3.632, 4.993, 7.644], [3.628, 3.132, 5.611], [1.36, 5.911, 12.496], [0.278, 2.449, 11.074], [9.728, 9.532, 11.28], [6.306, 7.609, 12.432], [1.202, 9.896, 6.003], [1.726, 8.403, 5.524], [6.372, 4.61, 10.511], [1.096, 9.805, 7.608], [4.09, 7.516, 8.687], [7.354, 10.024, 5.524], [8.485, 2.987, 12.161], [2.584, 2.864, 9.831], [0.967, 2.76, 9.642], [10.402, 6.494, 5.791], [4.373, 9.103, 23.132], [9.63, 9.098, 23.144], [5.52, 0.35, 23.566], [3.198, 9.008, 19.357], [9.773, 3.893, 19.672], [0.594, 2.098, 21.748], [2.06, 5.556, 17.862], [5.845, 5.602, 21.747], [5.516, 3.853, 23.561], [5.055, 1.73, 18.608], [4.369, 5.599, 23.132], [8.376, 2.098, 21.561], [6.505, 0.362, 17.873], [1.711, 0.35, 22.03], [7.191, 3.92, 19.909], [0.702, 7.223, 18.044], [1.728, 0.494, 12.752], [8.546, 5.58, 19.388], [0.596, 9.1, 21.749], [8.371, 5.602, 21.56], [10.251, 2.236, 17.927], [6.091, 2.819, 13.816], [1.911, 3.864, 19.893], [1.706, 7.349, 22.026], [6.092, 3.6, 18.196], [3.262, 2.224, 19.35], [4.464, 4.125, 19.256], [3.08, 0.355, 23.505], [9.992, 1.762, 15.98], [0.273, 7.344, 23.559], [3.182, 5.61, 19.501], [5.515, 7.35, 23.563], [5.01, 9.517, 18.604], [7.347, 0.377, 19.858], [8.334, 0.35, 23.523], [2.473, 3.402, 15.769], [4.37, 2.099, 23.134], [2.483, 0.381, 19.715], [3.119, 5.596, 21.543], [7.411, 8.985, 18.045], [1.707, 3.848, 22.027], [3.124, 9.111, 21.544], [2.347, 2.764, 17.661], [5.851, 9.103, 21.752], [8.872, 2.0, 19.511], [5.495, 7.248, 16.841], [3.076, 3.851, 23.5], [9.628, 2.096, 23.144], [0.591, 5.597, 21.744], [9.7, 7.31, 19.626], [8.33, 7.35, 23.517], [6.961, 3.85, 22.043], [0.273, 3.847, 23.562], [7.534, 2.186, 17.918], [3.123, 2.098, 21.543], [4.991, 3.486, 16.385], [3.077, 7.352, 23.495], [9.898, 0.332, 19.789], [8.856, 9.192, 19.518], [7.112, 7.187, 19.863], [9.625, 5.596, 23.143], [2.937, 9.38, 14.788], [8.33, 3.849, 23.517], [8.38, 9.108, 21.562], [7.111, 6.35, 15.77], [0.277, 0.347, 23.564], [2.477, 8.379, 17.65], [6.965, 0.351, 22.047], [2.539, 5.224, 15.032], [5.85, 2.1, 21.753], [6.96, 7.351, 22.044], [1.877, 7.36, 19.902], [4.43, 7.207, 19.468], [0.322, -0.154, 15.32], [9.552, 9.204, 16.122], [0.282, 5.683, 14.528], [8.378, 7.818, 15.583], [0.708, 7.354, 15.931], [2.043, 0.372, 14.508], [7.238, 5.319, 17.603], [1.158, 2.113, 14.88], [5.571, 6.181, 14.424], [8.603, 2.562, 14.892], [0.472, 3.941, 16.222], [0.575, 3.963, 18.195], [3.499, 1.74, 14.885], [7.725, 3.55, 13.707], [3.266, 7.367, 15.713], [9.987, 5.545, 17.89], [8.235, 5.184, 14.52], [5.932, 7.847, 18.515], [5.243, 2.074, 15.232], [5.878, 0.613, 16.009], [8.634, 0.207, 16.514], [10.144, 8.968, 17.818]]}, "notes_on_the_results": {"known_limit": "Where our DFT code holds a lanthanide's 4f shell in the core, it uses pslibrary's PAW files with an added f projector. That projector was set by agreement with VASP, so a repeat in VASP isn't wholly independent. "}, "run_times": ["melt and quench of 2 cells with the learned potential PET-MAD, 64 runs (167 atoms): 2,032 to 8,424 s each on 4 vCPUs (AMD EPYC, Intel Xeon).", "r²SCAN relaxation in our DFT code, 128 runs (167 atoms): 123 to 1,285 s each on 16 vCPUs (AMD EPYC, Intel Xeon).", "HSE06 single point in our DFT code, 4 runs (167 atoms): 502 to 1,219 s each on 16 vCPUs (AMD EPYC, Intel Xeon)."]}